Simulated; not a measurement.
{"formula": "GdAg2", "space_group": "I4/mmm", "property": "magnetic moments under pressure", "method": {"name": "r²SCAN, from cells of slightly less and more volume with the shape and atoms relaxed, at 0 K", "program": "dft", "known_error": "In our tests of r²SCAN on three strongly magnetic metals, the net moment's fall with pressure was within 12% of the measured one in two of them, but three times too small in YFe₂, and in 29 crystals whose d ln m/d ln V was 1 or more, another meta-GGA found no magnetic order in half, and typically differed by a factor of two in the rest."}, "notes": ["The remaining notes are on the crystal's structure and ground state.", "r²SCAN can choose the wrong magnetic order in a metal."], "values": {"log_moment_slope_with_log_volume": 0.04, "hydrostatic_bulk_modulus_GPa": 77.9}, "structure": {"cell": {"a": 3.747, "c": 9.299}, "sites": [["Gd", "2a", 0, 0, 0], ["Ag", "4e", 0, 0, 0.328]], "relaxed_in": "r²SCAN", "starting_structure": "a measured one from the Crystallography Open Database"}, "ground_state": {"method": "r²SCAN", "program": "dft", "energy_above_hull_meV_per_atom": 0, "magnetic_order": "antiferromagnetic"}, "notes_on_the_results": {"notes": ["With 2% less and more volume (steps of 0.02 in ln V), and the shape and atoms relaxed, in the same magnetic order, the pressure changes by +1.63 and −1.48 GPa, which is a bulk modulus of 77.9 GPa. Each 1% of volume changes a by 0.40% and c by 0.20%.", "The integral of the spin density's size, which is 2.48 μB per atom, changes by −0.08% when squeezed and by +0.07% when stretched, so d ln m/d ln V is 0.04."]}, "run_times": {"this_property": ["r²SCAN relaxation in a fixed cell, 8 runs (6 atoms, 672 k-points, spin-polarised): from 13 s to 19 s (both of those: 2 steps) on 16 vCPUs (AMD EPYC), summing to 2.1 min."]}}